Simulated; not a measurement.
{"formula": "Bi2O2(C4O4)", "space_group": "C2/m", "property": "band gap under pressure", "method": {"name": "r²SCAN+rVV10, from cells of slightly less and more volume with the shape and atoms relaxed, at 0 K", "program": "dft", "known_error": "In our tests of r²SCAN on nine mostly stiff crystals without moments, the gap's dE/d ln V was on average 1.0 eV from the measured one and its dE/dP 7 meV per GPa, though a soft crystal's error per GPa can be many times that."}, "notes": ["Its molecules, chains or layers are only weakly bound to one another, so the modulus, and any slope per GPa, is rough.", "The slopes leave out spin–orbit coupling, which can change them.", "The remaining notes are on the crystal's structure and ground state.", "Without spin–orbit coupling, a wide gap in r²SCAN+rVV10 of an oxide of Bi is typically within about 10% of the measured edge of absorption."], "caution": "Some of these results are doubtful; see the notes after them.", "values": {"gap_slope_with_pressure_meV_per_GPa": null, "gap_slope_with_log_volume_eV": null, "least_direct_gap_slope_with_log_volume_eV": null, "hydrostatic_bulk_modulus_GPa": 36.8}, "structure": {"cell": {"a": 9.633, "b": 7.889, "c": 4.295, "beta": 95.43}, "sites": [["Bi", "4i", 0.1463, 0, 0.2928], ["C", "8j", 0.0569, 0.4071, 0.1263], ["O", "4i", 0.0743, 0, 0.766], ["O", "8j", 0.1317, 0.305, 0.2895]], "relaxed_in": "r²SCAN+rVV10", "starting_structure": "a calculated one from the Open Quantum Materials Database"}, "ground_state": {"method": "r²SCAN+rVV10", "program": "dft", "energy_above_hull_meV_per_atom": 274, "band_gap_eV": 2.43, "band_gap_with_spin_orbit_eV": 2.4, "magnetic_order": "none"}, "notes_on_the_results": {"notes": ["With 2% less and more volume (steps of 0.02 in ln V), and the shape and atoms relaxed, the pressure changes by +0.80 and −0.67 GPa, which is a bulk modulus of 36.8 GPa. Each 1% of volume changes a by 0.75%, b by 0.12% and c by 0.17%, and the angles too.", "The r²SCAN+rVV10 gap changes by −81 meV when squeezed and by +58 meV when stretched. Those make no single slope. The squeezed side alone gives a dE/d ln V of 4.07 eV and the stretched side 2.92, and neither counts as a result.", "The least direct gap changes by −54 meV when squeezed and by +33 meV when stretched. Those make no single slope. The squeezed side alone gives a dE/d ln V of 2.69 eV and the stretched side 1.63, and neither counts as a result."]}, "run_times": {"this_property": ["r²SCAN+rVV10 relaxation in a fixed cell, 9 runs (12 atoms, 252 k-points): from 7 s (1 step) to 19 s (6 steps) on 16 vCPUs (AMD EPYC), summing to 2.1 min.", "r²SCAN+rVV10 single point with band energies, 3 runs (12 atoms, bands at 69 k-points): from 5 s (54 k-points) to 7 s (72 k-points) on 16 vCPUs (AMD EPYC), summing to 18 s.", "Together these used 39 vCPU-minutes."]}}